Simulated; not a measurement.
{"formula": "SrPdO(AsO4)", "space_group": "C2/c", "property": "phonon spectrum", "method": {"name": "harmonic phonons by finite displacements in r²SCAN", "program": "Our DFT code for the forces and phonopy 4.13 for the interpolation, with our own scripts for the force constants and sums", "known_error": "In our tests of r²SCAN, 11 of 136 crystals with a measured structure had an imaginary mode, and in 7 crystals whose lowest mode was at 20i to 73i cm⁻¹, VASP's lay within 9 cm⁻¹ of it."}, "notes": ["The electrons are smeared by 0.15 eV, which weakens any anomaly that comes from the Fermi surface.", "The zone's boundary is listed only where a wave doubles the cell.", "r²SCAN can invent an imaginary mode in a magnetic metal: in our test it gave a stable ferromagnet (hcp Co) a large one, in two programs.", "The k-points can move a metal's low modes far: in our tests a denser mesh raised one by half in one metal, and made a large imaginary one real in another.", "The spectrum is that of this magnetic state, and weak moments that the real metal lacks could hide an instability.", "A negative frequency is an imaginary one.", "Wavevectors q are in the reciprocal axes of the conventional cell. After ≡ comes the shortest equivalent one.", "The remaining notes are on the crystal's structure and ground state.", "r²SCAN can choose the wrong magnetic order, or give one to a crystal that really has none."], "caution": "Some of these results are doubtful; see the notes after them.", "values": {"has_imaginary_modes": null, "highest_frequency_cm-1": 837, "optical_frequencies_at_gamma_cm-1": [-16, 79, 89, 91, 92, 96, 123, 133, 135, 150, 165, 172, 179, 188, 188, 202, 206, 208, 247, 262, 277, 294, 320, 341, 355, 379, 387, 389, 395, 438, 458, 487, 498, 508, 543, 593, 689, 731, 749, 755, 757, 812, 822, 828, 833], "frequencies_at_zone_boundary_cm-1": {"q = (0, 0, 1/2)": [-23, -23, 58, 58, 94, 94, 118, 118, 131, 131, 147, 147, 160, 160, 175, 175, 177, 177, 193, 193, 238, 238, 243, 243, 291, 291, 333, 333, 388, 388, 394, 394, 468, 468, 504, 504, 528, 528, 687, 687, 737, 737, 759, 759, 817, 817, 833, 833], "q = (1, 0, 0) ≡ (0, 1, 0)": [26, 43, 51, 53, 79, 84, 89, 102, 113, 115, 120, 127, 154, 157, 162, 179, 202, 205, 209, 211, 225, 229, 256, 284, 297, 326, 333, 350, 376, 381, 392, 409, 452, 461, 461, 495, 524, 532, 602, 691, 741, 742, 759, 762, 808, 826, 828, 831], "q = (1/2, 1/2, 0)": [51, 56, 57, 70, 74, 95, 104, 105, 110, 118, 122, 125, 129, 150, 164, 179, 184, 186, 206, 216, 219, 234, 258, 291, 306, 315, 348, 355, 371, 387, 390, 398, 440, 461, 475, 493, 521, 577, 607, 715, 740, 749, 750, 766, 803, 824, 832, 836], "q = (1, 0, 1/2) ≡ (0, 1, 1/2)": [54, 54, 71, 71, 96, 96, 115, 115, 117, 117, 147, 147, 159, 159, 172, 172, 185, 185, 209, 209, 236, 236, 255, 255, 279, 279, 336, 336, 373, 373, 406, 406, 464, 464, 496, 496, 529, 529, 685, 685, 740, 740, 761, 761, 816, 816, 829, 829], "q = (1/2, 1/2, 1/2)": [60, 69, 74, 75, 95, 104, 106, 106, 115, 120, 125, 126, 154, 160, 172, 179, 187, 192, 199, 203, 231, 239, 254, 265, 271, 285, 326, 338, 380, 389, 392, 404, 462, 465, 495, 504, 520, 537, 684, 691, 740, 744, 757, 757, 814, 820, 836, 836]}, "dispersion_cm-1": {"(ζ, 0, 0)": {"ζ = 0": [-16, 0, 0, 0, 79, 89, 91, 92, 96, 123, 133, 135, 150, 165, 172, 179, 188, 189, 202, 206, 208, 247, 262, 277, 294, 320, 341, 355, 379, 387, 389, 395, 438, 458, 487, 498, 508, 543, 593, 689, 731, 749, 755, 757, 812, 822, 828, 833], "ζ = 5/12*": [-47, -12, 60, 75, 76, 80, 93, 100, 111, 119, 125, 130, 155, 165, 170, 171, 186, 194, 201, 212, 214, 235, 272, 278, 289, 324, 351, 351, 380, 381, 391, 396, 439, 468, 469, 493, 522, 575, 606, 713, 740, 750, 756, 759, 812, 822, 828, 833], "ζ = 1/2*": [-41, 18, 65, 75, 76, 80, 94, 99, 113, 119, 126, 132, 155, 165, 168, 171, 185, 196, 201, 215, 215, 233, 270, 282, 287, 325, 350, 352, 379, 380, 390, 398, 440, 466, 469, 491, 524, 577, 608, 715, 741, 749, 757, 760, 811, 824, 826, 833], "ζ = 1": [26, 43, 51, 53, 79, 84, 89, 102, 113, 115, 120, 127, 154, 157, 162, 179, 202, 205, 209, 211, 225, 229, 256, 284, 297, 326, 333, 350, 376, 381, 392, 409, 452, 461, 461, 495, 524, 532, 602, 691, 741, 742, 759, 762, 808, 826, 828, 831]}, "(0, ζ, 0)": {"ζ = 0": [-16, 0, 0, 0, 79, 89, 91, 92, 96, 123, 133, 135, 150, 165, 172, 179, 188, 189, 202, 206, 208, 247, 262, 277, 294, 320, 341, 355, 379, 387, 389, 395, 438, 458, 487, 498, 508, 543, 593, 689, 731, 749, 755, 757, 812, 822, 828, 833], "ζ = 5/12*": [-65, 21, 58, 72, 84, 89, 94, 98, 112, 120, 125, 126, 132, 162, 162, 186, 190, 190, 200, 206, 220, 237, 252, 298, 302, 318, 337, 351, 376, 383, 390, 400, 446, 460, 473, 501, 512, 540, 596, 690, 733, 749, 751, 763, 817, 818, 830, 830], "ζ = 1/2": [-42, 35, 61, 72, 81, 90, 95, 104, 115, 116, 117, 120, 127, 162, 162, 183, 193, 196, 201, 208, 221, 233, 250, 298, 299, 316, 330, 352, 374, 385, 392, 400, 446, 449, 469, 498, 499, 521, 595, 680, 734, 748, 757, 760, 811, 825, 827, 832], "ζ = 1": [26, 43, 51, 53, 79, 84, 89, 102, 113, 115, 120, 127, 154, 157, 162, 179, 202, 205, 209, 211, 225, 229, 256, 284, 297, 326, 333, 350, 376, 381, 392, 409, 452, 461, 461, 495, 524, 532, 602, 691, 741, 742, 759, 762, 808, 826, 828, 831]}, "(0, 0, ζ)": {"ζ = 0": [-16, 0, 0, 0, 79, 89, 91, 92, 96, 123, 133, 135, 150, 165, 172, 179, 188, 189, 202, 206, 208, 247, 262, 277, 294, 320, 341, 355, 379, 387, 389, 395, 438, 458, 487, 498, 508, 543, 593, 689, 731, 749, 755, 757, 812, 822, 828, 833], "ζ = 1/4*": [-41, 17, 59, 60, 85, 87, 94, 106, 117, 126, 135, 146, 155, 156, 175, 176, 190, 190, 193, 194, 210, 241, 257, 268, 294, 312, 327, 347, 384, 385, 393, 394, 451, 469, 493, 501, 509, 566, 607, 701, 732, 745, 758, 758, 813, 821, 830, 833], "ζ = 1/2": [-23, -23, 58, 58, 94, 94, 118, 118, 131, 131, 147, 147, 160, 160, 175, 175, 177, 177, 193, 193, 238, 238, 243, 243, 291, 291, 333, 333, 388, 388, 394, 394, 468, 468, 504, 504, 528, 528, 687, 687, 737, 737, 759, 759, 817, 817, 833, 833]}}, "density_of_states": {"bin_width_cm-1": 50, "percent_of_modes": [2, 10, 13, 12, 8, 6, 5, 7, 2, 7, 3, 2, 1, 1, 6, 4, 8], "percent_imaginary": 0.8}, "mean_frequency_cm-1": null, "zero_point_energy_meV_per_atom": null, "vibrational_entropy_J_per_K_mol_atoms": null, "isochoric_heat_capacity_J_per_K_mol_atoms": null}, "structure": {"cell": {"a": 7.273, "b": 9.362, "c": 6.825, "beta": 103.35}, "sites": [["Sr", "4e", 0, 0.3621, 0.25], ["Pd", "4a", 0, 0, 0], ["As", "4e", 0, 0.7132, 0.25], ["O", "4e", 0, 0.0867, 0.25], ["O", "8f", 0.1273, 0.3931, 0.9282], ["O", "8f", 0.1362, 0.1792, 0.636]], "relaxed_in": "r²SCAN", "starting_structure": "a calculated one from the Alexandria database"}, "ground_state": {"method": "r²SCAN", "program": "our DFT code", "energy_above_hull_meV_per_atom": 71, "magnetic_order": "antiferromagnetic"}, "notes_on_the_results": {"notes": ["The force constants are from frozen waves at 6 distinct wavevectors, on a superlattice that is at least 11 Å across. The softest waves were calculated again with more k-points. One more wave was calculated, where the interpolation was imaginary. 2 further waves were calculated apart, and the interpolation doesn't use them.", "It isn't settled whether any mode is imaginary. The lowest calculated mode is 42i cm⁻¹ at q = (0, 1/2, 0). That mode's stiffness is within the calculation's noise of zero. It has 32% of its kinetic energy on O, 30% on As, 20% on Pd and 17% on Sr. O moves furthest.", "The sums over the modes don't count as values, since they need every mode to be real, which is in doubt. With every imaginary mode, which is 0.8% of all, taken as a real one of the same size, the sums over the zone give a mean frequency of 353 cm⁻¹, a zero-point energy of 65.7 meV per atom, and at 298 K an entropy of 22.8 and a heat capacity of 19.0 J/(K·mol of atoms). The lowest gap in the spectrum runs from 355 to 371 cm⁻¹.", "It's calculated as a metal, without LO–TO splitting, so if the real crystal has a gap, the top of each band of modes may be too low.", "The forces are those of its calculated antiferromagnetic order at 0 K.", "The dispersion's lines are in the reciprocal axes of the conventional cell, and run from Γ up to the wave that doubles the primitive cell. A point with * is interpolated, which is least sure for the lowest branches, and can make a real mode imaginary. A mode with * that lies below the lowest calculated one may be the interpolation's own error. Here the interpolation may well make the lowest modes too soft.", "The remaining notes are on the crystal's structure and ground state.", "In r²SCAN, a gap as narrow as this crystal's is often half the real one, or less."]}, "run_times": {"this_property": ["Our DFT code, r²SCAN single point, 265 runs (spin-polarised): from 30 s (16 atoms, 192 k-points) to 8.2 min (48 atoms, 144 k-points) on 16 vCPUs, summing to 12 h.", "phonopy, phonon spectrum and thermal properties from given force constants (16 atoms): 2 s on 4 vCPUs (AMD EPYC).", "phonopy, phonon density of states from given force constants (16 atoms): 2 s on 4 vCPUs (Intel Xeon).", "phonopy, phonon dispersion from given force constants (16 atoms): 1 s on 4 vCPUs (Intel Xeon).", "Together these used 194 vCPU-hours."]}}